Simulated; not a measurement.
{"formula": "Mg2Ga4Ge", "space_group": "I4/mmm", "property": "electric field gradients and quadrupole couplings", "method": {"name": "r²SCAN", "program": "dft", "known_error": "In our tests on 74 crystals, 83 quadrupole couplings of various elements lay typically 10% from the measured ones, and within 25% four times in five, though small ones can be far off."}, "notes": ["The gradients are for atoms at rest. Vzz is the tensor's principal value of largest size. A coupling is the size of eQVzz/h, for the isotope's tabulated quadrupole moment Q (Stone, IAEA, INDC(NDS)-0833, 2021)."], "caution": "Some of these results are doubtful; see the notes after them.", "structure": {"cell": {"a": 8.736, "c": 6.91}, "sites": [["Mg", "8h", 0.2023, 0.2023, 0], ["Ga", "16n", 0, 0.3015, 0.3154], ["Ge", "4e", 0, 0, 0.2057]], "relaxed_in": "r²SCAN", "starting_structure": "a calculated one, made by putting other elements into a structure from the Materials Project or the Crystallography Open Database and relaxing it with the learned potential PET-OMat"}, "values": {"sites": {"Mg": {"Vzz_1e21_V_per_m2": -0.16, "asymmetry": 0.72, "isotope": "25Mg", "quadrupole_coupling_size_MHz": 0.771, "highest_NQR_line_MHz": 0.214}, "Ga": {"Vzz_1e21_V_per_m2": 6.47, "asymmetry": 0.59, "Vzz_axis": "towards a neighbouring Ge", "isotope": "69Ga", "quadrupole_coupling_size_MHz": 26.8, "highest_NQR_line_MHz": 14.1}, "Ge": {"Vzz_1e21_V_per_m2": 5.7, "asymmetry": 0.0, "isotope": "73Ge", "quadrupole_coupling_size_MHz": 27.0, "highest_NQR_line_MHz": 4.51}}}, "ground_state": {"method": "r²SCAN", "program": "dft", "energy_above_hull_meV_per_atom": 56, "magnetic_order": "none"}, "notes_on_the_results": {"notes": ["By Löwdin's projections, Ga's p orbital along the axis of Vzz holds 0.64 electrons, and the two across it 0.89 each on average. These counts move charge from anions to cations, so they compare only between sites with like neighbours, and to about 0.03 electron. In our tests such counts followed large changes of a gradient, but not always those of about 10%.", "At Mg and Ge, a coarser mesh of k-points may change the gradient by up to a quarter, or by 0.04 × 10²¹ V/m² where it is small."]}, "run_times": {"this_property": ["r²SCAN single point with electric field gradients (14 atoms, 9×9×9 k-mesh): 11 s on 16 vCPUs (AMD EPYC).", "r²SCAN single point with electric field gradients (14 atoms, 7×7×7 k-mesh): 21 s on 4 vCPUs (AMD EPYC).", "r²SCAN single point (14 atoms, 7×7×7 k-mesh): 30 s on 4 vCPUs (AMD EPYC).", "Together these used 6.3 vCPU-minutes."]}}